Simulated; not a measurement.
{"formula": "Tm(SeO3)Cl", "space_group": "Pnma", "property": "lattice thermal conductivity", "of": {"temperature_K": 600}, "method": {"name": "the phonons' Boltzmann equation with three-phonon, four-phonon and isotope scattering, and wave-like tunnelling between branches, on forces from r²SCAN", "program": "Our DFT code, phono3py 4.13 and FourPhonon 1.3, with our own scripts for the force constants", "known_error": "In our test of r²SCAN near 300 K on 7 crystals with such strongly damped phonons, it was typically a factor of 1.4 from the measured value, and mostly too low."}, "notes": ["The crystal is taken as perfectly ordered, and any mixing of its elements on one kind of site, as in a solid solution, would usually lower the conductivity, and greatly if their masses differ widely.", "The conductivity is a mean over directions, for the perfect lattice as it is at 0 K, whether or not that survives to this temperature.", "The force constants were fitted to the forces in 58 randomly displaced supercells, with Born charges found by perturbation theory in our DFT code with r²SCAN.", "The strongest bonds set the cubic forces' share, which says little of a loosely held atom.", "The carriers' medians are weighted by the heat that each mode carries, and that of the free path needn't be the product of the other two. These medians follow whichever modes still carry the heat, so more scattering can raise them.", "The carriers' speed along a direction is only its part that way, and the figures that name no direction are of the mean.", "Branches are counted from the lowest at each wavevector.", "The phonons' mesh has 245 wavevectors, and a listed mode's share of the heat is that of all its equivalent wavevectors together. The modes nearest Γ also stand for the longer waves that the mesh misses, so their shares, and those of the lowest frequencies, depend on the mesh. The four-phonon rates are sampled at random, so the lifetime and share of a mode that is scattered mostly that way can be far off.", "Tunnelling between branches is in the conductivity, and is left out of the shares of the heat and of the medians.", "The 4f levels of Tm, which scatter phonons and hold heat in a real crystal, are left out.", "An element's sites are numbered in the order in which the structure lists them.", "Wavevectors q are in the reciprocal axes of the conventional cell.", "Our tests of these vibrations against measurement had no crystal with a partly filled 4f shell in the core.", "The remaining notes are on the crystal's structure and ground state.", "Tm is calculated as trivalent, with its 4f electrons held in the core, so their moment and levels are left out. Its PAW file is pslibrary's, regenerated with an added f projector that was set by agreement with VASP.", "Tm's empty 4f level may really lie below the conduction band, and narrow the gap.", "The gap in r²SCAN is usually too narrow, unless a real 4f level lies inside it."], "caution": "Some of these results are doubtful; see the notes after them.", "structure": {"cell": {"a": 7.228, "b": 6.831, "c": 8.676}, "sites": [["Tm", "4c", 0.1002, 0.25, 0.0386], ["Se", "4c", 0.2103, 0.25, 0.6335], ["Cl", "4c", 0.4317, 0.25, 0.1861], ["O", "4c", 0.2496, 0.25, 0.8234], ["O", "8d", 0.1391, 0.5715, 0.0694]], "relaxed_in": "r²SCAN", "starting_structure": "a calculated one from the Materials Project"}, "values": {"conductivity_W_per_m_K": 1.3, "conductivity_by_axis_W_per_m_K": {"a": 0.67, "b": 1.9, "c": 1.2}, "isotopically_pure_conductivity_W_per_m_K": 1.3, "conductivity_in_100_nm_grains_W_per_m_K": 1.1, "conductivity_by_axis_within_one_100_nm_grain_W_per_m_K": {"a": 0.61, "b": 1.7, "c": 1.1}, "frequency_below_which_heat_is_carried_in_100_nm_grains_cm-1": {"50%": 47, "90%": 196}, "percent_of_heat_by_the_lowest_three_branches_in_100_nm_grains": 59, "lattice_thermal_diffusivity_mm2_per_s": 0.59, "isochoric_heat_capacity_MJ_per_m3_K": 2.17, "heat_carriers": {"median_free_path_nm": 8.0, "median_speed_km_per_s": 2.2, "median_lifetime_ps": 3.0, "percent_of_heat_capacity_that_carries_half_the_heat": 0.93}, "heat_carriers_along_the_best_direction": {"median_speed_km_per_s": 2.1, "median_lifetime_ps": 2.5, "percent_of_heat_capacity_that_carries_half_the_heat": 0.66}, "heat_carriers_along_the_worst_direction": {"median_speed_km_per_s": 1.4, "median_lifetime_ps": 3.3, "percent_of_heat_capacity_that_carries_half_the_heat": 0.34}, "frequency_below_which_heat_is_carried_cm-1": {"50%": 45, "90%": 174}, "percent_of_heat_by_frequency_cm-1": {"0 to 100": 81, "100 to 200": 10, "200 to 300": 2, "300 to 400": 1, "400 to 500": 1, "500 to 600": 1, "over 600": 4}, "percent_of_heat_by_branch": {"1": 17, "2": 27, "3": 20, "4": 8, "5": 2, "6": 1, "7 to 72": 25}, "modes_that_carry_the_most_heat": [{"branch": 2, "at": "q = (0, 1/7, 0)", "equivalent_wavevectors": 2, "frequency_cm-1": 15, "speed_km_per_s": 2.1, "lifetime_ps": 58, "percent_of_heat": 4.0}, {"branch": 3, "at": "q = (1/7, 1/7, 0)", "equivalent_wavevectors": 4, "frequency_cm-1": 42, "speed_km_per_s": 5.4, "lifetime_ps": 4.5, "percent_of_heat": 3.3}, {"branch": 2, "at": "q = (1/7, 0, 1/5)", "equivalent_wavevectors": 4, "frequency_cm-1": 19, "speed_km_per_s": 2.3, "lifetime_ps": 18, "percent_of_heat": 2.6}, {"branch": 3, "at": "q = (0, 1/7, 0)", "equivalent_wavevectors": 2, "frequency_cm-1": 41, "speed_km_per_s": 5.5, "lifetime_ps": 5.6, "percent_of_heat": 2.5}, {"branch": 2, "at": "q = (2/7, 1/7, 1/5)", "equivalent_wavevectors": 8, "frequency_cm-1": 43, "speed_km_per_s": 4.1, "lifetime_ps": 3.7, "percent_of_heat": 2.5}, {"branch": 2, "at": "q = (1/7, 1/7, 1/5)", "equivalent_wavevectors": 8, "frequency_cm-1": 40, "speed_km_per_s": 3.3, "lifetime_ps": 4.5, "percent_of_heat": 2.3}, {"branch": 2, "at": "q = (1/7, 1/7, 0)", "equivalent_wavevectors": 4, "frequency_cm-1": 23, "speed_km_per_s": 2.4, "lifetime_ps": 14, "percent_of_heat": 2.1}, {"branch": 1, "at": "q = (1/7, 1/7, 1/5)", "equivalent_wavevectors": 8, "frequency_cm-1": 22, "speed_km_per_s": 2.0, "lifetime_ps": 11, "percent_of_heat": 2.1}], "heat_capacity_weighted_anharmonic_linewidth_percent_of_frequency": 6.3, "that_linewidth_without_four_phonon_scattering_percent": 3.6, "cubic_forces_at_classical_thermal_displacements_percent_of_harmonic": 22, "four_phonon_percent_of_heat_carrying_phonons_scattering": 30, "tunnelling_percent_of_conductivity": 27}, "ground_state": {"method": "r²SCAN", "program": "our DFT code", "energy_above_hull_meV_per_atom": 0, "magnetic_order_without_4f_moments": "none"}, "notes_on_the_results": {"notes": ["The conductivity would be 40% higher without four-phonon scattering, and unchanged in the relaxation-time approximation.", "Our own correction for the longest sound waves, which phono3py's mesh samples poorly, gives 10% of the conductivity.", "The grains' walls are taken to scatter every phonon. The conductivity in grains includes 0.34 W/(m K) of tunnelling, which was calculated again with the walls' scattering added to the modes' widths. The values by axis within one grain include tunnelling.", "Tunnelling isn't calculated again for the mean values without four-phonon scattering and with one isotope of each element, but is held at 0.34 W/(m K).", "By the fitted force constants, the lowest optical mode at Γ is 44 cm⁻¹, moving the atoms mostly along b, with 48% of its kinetic energy on Tm, 36% on Se and 13% on O (12% on O2); and the lowest mode of the waves that double the cell, at q = (1/2, 0, 0), is 29 cm⁻¹, moving the atoms mostly along b, with 51% of its kinetic energy on Tm, 25% on Se, 14% on O (11% on O2) and 10% on Cl. Under 40 cm⁻¹ the fit can be off by tens of cm⁻¹, and can hide a weak instability. A mode can be low because its atoms are heavy, so these shares needn't show which atom is held most loosely.", "At 600 K its phonons are strongly damped. Heat then also shifts their frequencies, which is left out, and can change the value by a third or more.", "A separate calculation of its harmonic spectrum, by frozen waves, found no imaginary mode at its own wavevectors."]}, "run_times": {"this_property": ["Drawing of randomly displaced supercells: 2 s on 4 vCPUs (AMD EPYC).", "Our DFT code, r²SCAN single point, 62 runs: from 11 s (72 atoms, 4 k-points) to 40 s (120 atoms, 6 k-points) on 16 vCPUs (AMD EPYC), summing to 20 min.", "Our DFT code, r²SCAN DFPT permittivity and Born charges with their ground state (24 atoms, 24 k-points, 96-point k-mesh for the field's response in a reduced basis): 3.2 min on 16 vCPUs (AMD EPYC).", "phono3py and FourPhonon, phonon Boltzmann transport with three-phonon scattering and randomly sampled four-phonon processes, after a fit of force constants to given forces (24 atoms, 245 three-phonon q-points): 5.2 min on 16 vCPUs (AMD EPYC).", "Together these used 7.7 vCPU-hours."]}}